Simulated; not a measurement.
{"formula": "LiSb2F7", "space_group": "Pnma", "property": "lattice thermal conductivity", "of": {"temperature_K": 300}, "method": {"name": "the phonons' Boltzmann equation with three-phonon, four-phonon and isotope scattering, and wave-like tunnelling between branches, on forces from r²SCAN+rVV10", "program": "The DFT code, phono3py 4.13 and FourPhonon 1.3, with our own scripts for the force constants", "known_error": "In our tests near 300 K, some in PBEsol, crystals that were too anharmonic for this method or had imaginary modes came out at 0.3 to 4 times the measured value."}, "notes": ["The crystal is taken as perfectly ordered, and any mixing of its elements on one kind of site, as in a solid solution, would usually lower the conductivity, and greatly if their masses differ widely.", "An element's sites are numbered in the order in which the structure lists them.", "Wavevectors q are in the reciprocal axes of the conventional cell.", "The values leave out spin–orbit coupling.", "The remaining notes are on the crystal's structure and ground state.", "The gap of a halide in r²SCAN+rVV10 is typically 25 to 35% too narrow, by our tests."], "caution": "Some of these results are doubtful; see the notes after them.", "structure": {"cell": {"a": 8.516, "b": 14.351, "c": 4.631}, "sites": [["Li", "4c", 0.0821, 0.25, 0.1449], ["Sb", "8d", 0.1086, 0.5992, 0.2864], ["F", "4c", 0.4087, 0.25, 0.6259], ["F", "8d", -0.0058, 0.6567, 0.6022], ["F", "8d", 0.1495, -0.0019, 0.5974], ["F", "8d", 0.1978, 0.153, 0.9432]], "relaxed_in": "r²SCAN+rVV10", "starting_structure": "a calculated one from the Materials Project"}, "values": {"conductivity_W_per_m_K": null}, "ground_state": {"method": "r²SCAN+rVV10", "program": "dft", "energy_above_hull_meV_per_atom": 0, "magnetic_order": "none"}, "notes_on_the_results": {"notes": ["The conductivity isn't settled, since at 300 K the calculated widths of its phonons are on average 10.1% of their frequencies, and we trust this perturbation theory only up to 8%. The fitted force constants give no imaginary phonon.", "Much of the heat would pass by tunnelling between modes, which this method overestimates in a crystal of weakly bound layers, chains or molecules. The solution itself came to 0.96 W/(m K), as a mean over directions. That and the figures below may be far off, and count as no values. In our tests, crystals that were too anharmonic mostly came out at 0.4 to 0.9 times their measured conductivities, but CuI at 4 times. The force constants were fitted to the forces in 36 randomly displaced supercells, with Born charges found by perturbation theory with r²SCAN.", "By direction, the solution came to 0.88 W/(m K) along a, 1.30 along b and 0.68 along c. The lowest isn't settled, since much of it is tunnelling between modes, which this method overestimates across weakly bound layers or chains.", "The heat capacity is 2.50 MJ/(m³ K). In displacements as large as classical thermal motion's, the cubic forces are 19% of the harmonic ones. The strongest bonds set that figure, which says little of a loosely held atom. Over all the modes, most of which carry little heat, the phonons' widths are on average 10.1% of their frequencies. Four-phonon collisions make 19% of the scattering of those that carry the heat.", "Half of the heat is carried by phonons below 39 cm⁻¹, and nine tenths below 274, in a spectrum that reaches 641 and whose widest gap runs from 320 to 352. Half is carried by free paths of over 4.0 nm, in modes that hold 0.78% of the heat capacity. Half is carried by phonons that are faster than 1.7 km/s, and half by those that live longer than 2.1 ps. These medians follow whichever modes still carry the heat, so more scattering can raise them.", "By frequency, in steps of 100 cm⁻¹ from zero, the shares of the heat are 77, 8, 6, 1, 3 and 5%, with 1% above 600. By branch, counted from the lowest at each wavevector, the first 6 carry 18, 17, 10, 4, 12 and 1%, and the other 114 together 37%.", "These are the 8 modes with the largest shares of the heat on this mesh of 105 wavevectors, each with its number of equivalent wavevectors, its frequency, speed and lifetime, and their joint share: branch 5 at q = (0, 1/3, 0), ×2, 34 cm⁻¹, 4.0 km/s, 4.3 ps, 4.0%; branch 2 at q = (0, 1/3, 0), ×2, 17 cm⁻¹, 2.1 km/s, 14 ps, 3.7%; branch 5 at q = (1/5, 1/3, 0), ×4, 40 cm⁻¹, 3.4 km/s, 2.9 ps, 3.5%; branch 2 at q = (1/5, 0, 0), ×2, 16 cm⁻¹, 2.1 km/s, 12 ps, 2.9%; branch 1 at q = (1/5, 1/3, 1/7), ×8, 27 cm⁻¹, 1.7 km/s, 4.7 ps, 2.9%; branch 3 at q = (1/5, 0, 0), ×2, 25 cm⁻¹, 3.0 km/s, 5.9 ps, 2.9%; branch 3 at q = (0, 0, 1/7), ×2, 28 cm⁻¹, 2.6 km/s, 4.9 ps, 2.6%; branch 1 at q = (1/5, 0, 1/7), ×4, 22 cm⁻¹, 1.7 km/s, 7.3 ps, 2.5%. The modes nearest Γ also stand for the longer waves that the mesh misses, so their shares, and those of the lowest frequencies, depend on the mesh. The four-phonon rates are sampled at random, so the lifetime and share of a mode that is scattered mostly that way can be far off.", "It would be 11% higher without four-phonon scattering, the same with one isotope of each element, and the same by relaxation times, which treat every collision as resisting the flow. Tunnelling between modes gives 58% of it, or 0.55 W/(m K), which is left out of the shares of the heat above. Our own correction for the longest sound waves, which phono3py's mesh samples poorly, gives 7% of the conductivity. In grains of 100 nm, whose walls scatter every phonon, it is 0.92 W/(m K), or 96% as much. That includes 0.55 W/(m K) of tunnelling, which was calculated again with the walls' scattering added to the modes' widths. Of the heat in those grains, tunnelling aside, half is carried below 40 cm⁻¹ and nine tenths below 295, and the lowest three branches carry 43%. Tunnelling isn't calculated again for the mean values without four-phonon scattering and with one isotope of each element, but is held at 0.55 W/(m K).", "By the fitted force constants, the lowest optical mode at Γ is 39 cm⁻¹, moving the atoms mostly along a, with 56% of its kinetic energy on F (22% on F2 and 20% on F3) and 44% on Sb; and the lowest mode of the waves that double the cell, at q = (0, 1/2, 0), is 24 cm⁻¹, moving the atoms mostly along c, with 64% of its kinetic energy on Sb and 35% on F (10% on F2 and 10% on F3). Under 40 cm⁻¹ the fit can be off by tens of cm⁻¹, and can hide a weak instability. A mode can be low because its atoms are heavy, so these shares needn't show which atom is held most loosely.", "At 300 K its phonons are strongly damped. Heat then also shifts their frequencies, which is left out, and can change the value by a third or more.", "A separate calculation of its harmonic spectrum, by frozen waves, found no imaginary mode at its own wavevectors.", "The remaining notes are on the crystal's structure and ground state.", "Learned potentials relaxed some other structures of this formula and put them higher, and DFT didn't calculate them, so one may still be lower."]}, "run_times": {"this_property": ["Drawing of randomly displaced supercells: 3 s on 4 vCPUs (AMD EPYC).", "r²SCAN+rVV10 single point, 40 runs: from 11 s (120 atoms, 2 k-points) to 49 s (200 atoms, 4 k-points) on 16 vCPUs (AMD EPYC), summing to 15 min.", "r²SCAN DFPT permittivity and Born charges with their ground state (40 atoms, 16 k-points, further k-points of its own for the field's response): 34 s on 16 vCPUs (AMD EPYC).", "phono3py and FourPhonon, phonon Boltzmann transport with three-phonon scattering and randomly sampled four-phonon processes, after a fit of force constants to given forces (40 atoms, 105 three-phonon q-points): 7.1 min on 16 vCPUs (AMD EPYC).", "Together these used 6.0 vCPU-hours."]}}